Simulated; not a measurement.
{"formula": "Rb2CeNpN4", "space_group": "P2/m", "property": "magnetic ground state among collinear orders", "method": {"name": "r²SCAN", "program": "dft", "known_error": "On compounds of Ce, Yb and the actinides in our tests, it told rightly whether a magnet has a net moment or is an antiferromagnet in 29 of 41, and gave moments to 30 of 43 that have no magnetic order."}, "notes": ["The moments are spins alone, and a site's is that within a sphere whose radius is about 0.4 of its atom's shortest bond.", "A label such as N1 counts that element's sites, in the structure's order.", "The values with spin–orbit coupling rest on a further run, with no atom moved and the spins started along c. All the others leave it out. A small change in an actinide's spin doesn't show that the coupling matters little.", "A partly filled 5f shell has several states in r²SCAN, and a calculation can end in one that is up to 0.1 eV per atom above the lowest, with another gap and another ranking of the magnetic orders.", "The moments on neptunium are the spins alone, without the orbital moment, which opposes the spin and is usually as large or larger. The real moments on neptunium, and their order, may be quite different, or they may vanish.", "r²SCAN puts the filled 5f levels of neptunium too high and the empty ones too low, so the real gap may be much wider than r²SCAN's.", "With spin–orbit coupling a gap in r²SCAN is usually too narrow, so it needn't be nearer the real one than the gap without."], "caution": "Some of these results are doubtful; see the notes after them.", "values": {"magnetic_order": "antiferromagnetic", "kind_of_order_is_decided_in_this_method": true, "net_moment_μB_per_formula_unit": 0.0, "site_moments_μB": {"Np": [1.1, -1.1], "N1": [0.06, -0.06]}, "with_spin_orbit": {"sizes_of_spin_moments_μB": {"Np": 0.98}}, "without_it_on_the_same_k_points": {"sizes_of_spin_moments_μB": {"Np": 1.1}}, "list_of_orders": [{"order": "the ground state's order (spins opposed in all of the Np–Np pairs at 3.61 Å, none at 6.09 Å and all at 6.94 Å)", "energy_meV_per_magnetic_atom": -5.7}, {"order": "spins opposed in all of the Np–Np pairs at 3.61 Å, none at 6.09 Å and none at 6.94 Å", "energy_meV_per_magnetic_atom": -5.6}, {"order": "spins opposed in all of the Np–Np pairs at 3.61 Å, all at 6.09 Å and none at 6.94 Å", "energy_meV_per_magnetic_atom": -4.2}, {"order": "spins opposed in all of the Np–Np pairs at 3.61 Å, all at 6.09 Å and all at 6.94 Å", "energy_meV_per_magnetic_atom": -4.0}, {"order": "parallel spins", "energy_meV_per_magnetic_atom": 0}]}, "structure": {"cell": {"a": 6.093, "b": 3.61, "c": 6.943, "beta": 106.47}, "sites": [["Rb", "1a", 0, 0, 0], ["Rb", "1e", 0.5, 0.5, 0], ["Ce", "1f", 0, 0.5, 0.5], ["Np", "1g", 0.5, 0, 0.5], ["N", "2m", 0.2538, 0, 0.6521], ["N", "2n", 0.2936, 0.5, 0.3446]], "relaxed_in": "r²SCAN", "starting_structure": "a calculated one from the Alexandria database"}, "ground_state": {"method": "r²SCAN", "program": "dft", "energy_above_hull_meV_per_atom": 0}, "notes_on_the_results": {"notes": ["By their coarse meshes of k-points, the list's energies can be several meV off.", "Spins are opposed in all of the Np–Np pairs at 3.61 Å. The spins form alternating (011) layers, 3.2 Å apart.", "This is the lowest state found from ten collinear starts. The list's distances and energies, per Np, are from rougher runs with fewer k-points, on the structure relaxed from parallel spins. With the full k-points, and relaxed only where that promised a gain, this state lies 5.7 meV per Np below parallel spins. Relaxing this order promised next to no gain, so its structure is the one to which the parallel start relaxed. The list leaves out further states, from −2.5 up."]}}